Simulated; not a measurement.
{"title": "Selective deposition: binding and first reactions of phenol on amorphous Al₂O₃ with 7.2 OH per nm²", "notation": "A star marks what is bound to the surface.", "series": [{"series": "Selective deposition: phenol on each surface", "what_changes": "the surface"}, {"series": "Selective deposition: each inhibitor on amorphous Al₂O₃ with 7.2 OH per nm²", "what_changes": "the inhibitor"}], "method": {"slab": "The slab was cut from a glass that the learned potential PET-MAD-S 1.6 quenched from the melt, and that r²SCAN+rVV10 relaxed to zero stress. Its lower part is held, and carries three split water molecules. That potential placed the water, and annealed the slab, and r²SCAN+rVV10 then chose among several forms. For this record DFT relaxed all but the 52 held atoms of the slab's 111 (Al₃₆H₁₄O₆₁), in a periodic cell of 10.36 by 10.70 Å at 90° (1.11 nm²) that is 32.5 Å high.", "dft": "Plane-wave PAW DFT, with a cutoff of 540 eV (around which the plane waves fade out), the Γ point alone, Gaussian smearing of 0.01 eV and a dipole correction. Each gas is one molecule in a box, at the same cutoff. Structures were converged on r²SCAN+rVV10's own forces, to 0.03 eV/Å unless a doubt says otherwise, by our optimiser, in which a learned potential only chooses the next point. Each energy is then a single point with a search for lower electronic states, magnetic ones included. The values in HSE06-D3(BJ), optB88-vdW, rev-vdW-DF2 and ωB97M-V are such single points on r²SCAN+rVV10's structures, and not those methods' own minima or saddles.", "search_for_poses": "Poses of the whole molecule were proposed by the learned potential PET-MAD-S 1.6.0 and another learned potential, from 240 starts and by brief heating. DFT relaxed 6 of the lowest. The bound state is the lowest that stayed whole, of those and of the reactions' own starts, and a lower one may exist.", "search_for_reactions": "The sorts of reaction were chosen by rule, from the molecule's groups and the face's sites. Each was searched with the potential PET-MAD (PET-MAD-S 1.6, learned from r²SCAN without spin), with D3(BJ) added, from many docked starts at a few sites of each kind and from the lowest poses, by climbing from half-made bonds and by driving them. A second search with a learned potential proposed further paths. DFT followed the likeliest paths of the likeliest sorts, going by their tops and by how firmly their products are held. A product is its own path's, and a lower one may lie at another site. A saddle has a negative curvature in DFT, and was followed down on both sides. No barrier was searched for between the gas, the bound state and a path's own start. A lower path, or another reaction altogether, may exist.", "warnings": "The optimiser's points go through the program's interface for dynamics, which can warn of a trajectory's energy whenever the search jumps to an unrelated structure. A real change of electronic state at a given structure shows against its single point, and is then listed as a doubt.", "states": "All of these are r²SCAN+rVV10's, unless a key names another method. An atom's number is its place in the cell, and a bonded neighbour is any atom within about 1.3 times the sum of the covalent radii, which at a saddle can be a mere contact. Energies count from the surface before the step, with any arriving gas far away. An imaginary wavenumber is from DFT's curvature along a direction that the optimiser's model gave, so its size is a lower limit. A slab's gap and edges are those of the whole thin slab at its k-points, surface states and underside included, so they aren't the material's own. Where a molecule has no bound empty level, its LUMO is a state of its box. The dipole is the whole cell's, and is positive where its positive end is on top. Lists of vibrations hold the other atoms still, and so can give a smaller imaginary one. Positions are those of the molecule and the atoms that hold it, with the vacuum along +z."}, "known_errors": ["This method's transition states missed our check against measurements: r²SCAN+rVV10 put 18 of 19, mostly of small molecules on silicon and metals, lower against the gas than experiments do, and was off by 0.38 eV on average (76% of their mean size, or 3.7 decades in a rate at 250 °C), and rev-vdW-DF2 by 0.30 eV (59%). A second check judged r²SCAN+rVV10's mean errors by pass marks that we fixed beforehand. Its measurements are mostly of small molecules, and its desorptions mostly of weakly bound ones, near 200 K. The 55 free-energy barriers to desorption from metals were 22% off, mostly too high, which passes, but is no better than guessing one value for all (rev-vdW-DF2 was 30% off, mostly too low, and misses). Without Au and Ag r²SCAN+rVV10's error is 32%, which would miss. The 31 on bare oxides and graphite were 18% off, which passes (rev-vdW-DF2 was 29% off, and misses). The 20 prefactors of desorption were 1.5 decades off, mostly too high, which only just passes, but is no better than guessing one value for all. The 16 free-energy barriers to a first reaction on metals were 26% off, mostly too low, which misses (rev-vdW-DF2 was 26% off, mostly too low, and misses). The 14 free-energy barriers to a layer's decomposition on metals were 51% off, mostly too high, which misses, and is no better than guessing one value for all (rev-vdW-DF2 was 50% off, and misses). The worst was four times too high, in a perfect layer that left its fragments no free site, and 3 more layers gave no value. The 10 chances that a precursor reacts at a collision were 4.2 decades off, too high in 8, which misses, and is no better than guessing one value for all (rev-vdW-DF2 was 4.0 decades off, too high in 8, and misses). About half of those references are our estimates from the dose that saturates a face, whereas the calculation is for its best site. The 12 chances that H₂ or CH₄ reacts at a collision with a metal were 1.6 decades off, too high in 12, which passes (rev-vdW-DF2 was 1.0 decades off, too high in 10, and passes). The 43 full layers' densities were 27% off, which misses. On metals the outcome was right for 42 of 43 molecules that react on heating, and 18 of 27 that leave whole, which misses. Another 5 of its slowest cases hadn't ended. No rate was checked for a precursor of Mo, Ru or Hf, on a native oxide, or for any precursor on a layer.", "In r²SCAN+rVV10, 39 bound states moved by 0.02 eV on average (1% of the binding), and by 0.2 eV at most. The tops of 34 fastest reactions moved by 0.11 eV (11% of the barrier): four were lower by 0.1 to 0.5 eV, and three were higher, the worst by 0.8 and 1.2 eV. Once a slower reaction's top fell by 0.5 eV, which made it the fastest. Both searches share their potentials and their rules for sites, so they can miss the same path.", "Outside the rates, energies are electronic ones, extrapolated to no smearing, with no zero-point, thermal or entropy terms and no spin–orbit coupling. They hold for this slab and coverage, and the slab's size wasn't varied for this case.", "The face is one ideal slab, without steps, defects or impurities other than any that its description names, and it carries one such molecule in each cell.", "These are calculated steps on ideal slabs, and no forecast of whether or where a film grows, even where the methods agree. A rule that we built on such steps called 22 of 50 published cases of selective deposition rightly (44%), where always saying “no selectivity” gets 25.", "The Al₂O₃ slab isn't in its lowest form. The values here count from the slab as it was prepared, unless they say otherwise."], "doubts": ["This is one patch of 1.1 nm² of one glass, whose sites differ from each other and from other patches'.", "Some of these results are doubtful; see the notes after them."], "binding": {"value": {"quantity": "adsorption energy, which is negative where it binds. With its sign turned it's the barrier to desorption, if none lies in the way of adsorption", "eV": {"r²SCAN+rVV10": -1.33, "HSE06-D3(BJ)": -1.43, "optB88-vdW": -1.37, "rev-vdW-DF2": -1.18, "ωB97M-V": -1.3}, "agreement": "The slab's 5 methods with dispersion agree on the sign, and span 0.25 eV, or 19% of r²SCAN+rVV10's value."}, "relaxed_poses_above_the_lowest_in_r²SCAN+rVV10_eV": "0.00, 0.14, 0.14, 0.14, 0.15, 0.24. These are the relaxations' own energies, before any search for a lower magnetic state.", "held_by": "1 hydrogen bond between its H and the face's O and 1 hydrogen bond between its O and the face's H", "shortest_distances_Å": {"its H to the face's O": 1.43, "its O to the face's H": 1.5}, "its_most_stretched_bond": "O–H, by 10%", "states": {"the surface alone": {"bonded_neighbours_Å": {"O106": "H107 0.96, Al75 1.71", "H108": "O79 1.05"}, "bader_charges_e": {"O106": -1.44, "H108": 0.65}, "gap_eV": {"r²SCAN+rVV10": 4.59, "HSE06-D3(BJ)": 5.68}, "band_edges_from_the_vacuum_eV": {"r²SCAN+rVV10": {"highest_filled": -6.72, "lowest_empty": -2.14}, "HSE06-D3(BJ)": {"highest_filled": -7.6, "lowest_empty": -1.92}}, "dipole_e_Å": -0.24}, "the free molecule": {"bonded_neighbours_Å": {"O112": "H119 0.96, C113 1.36", "H119": "O112 0.96"}, "bader_charges_e": {"O112": -1.15, "H119": 0.58}, "homo_lumo_gap_eV": {"r²SCAN+rVV10": 4.66, "HSE06-D3(BJ)": 5.45}}, "the bound molecule": {"bonded_neighbours_Å": {"O106": "H107 0.96, Al75 1.79", "H108": "O69 1.02", "O112": "H119 1.05, C113 1.36", "H119": "O112 1.05"}, "bader_charges_e": {"O106": -1.38, "H108": 0.66, "O112": -1.25, "H119": 0.66, "sum over the atoms from the gas": 0.0}, "gap_eV": {"r²SCAN+rVV10": 4.1, "HSE06-D3(BJ)": 4.78}, "dipole_e_Å": -0.06}}, "vibrations": {"method": "r²SCAN+rVV10, harmonic, with imaginary wavenumbers written as negative", "moving_atoms": "C6H8O4", "zero_point_energy_less_the_reactants_eV": 0.04, "wavenumbers_per_cm": [3867, 3187, 3178, 3170, 3157, 3139, 2707, 2177, 1631, 1616, 1520, 1491, 1418, 1365, 1324, 1315, 1288, 1268, 1181, 1175, 1093, 1039, 1017, 1010, 984, 940, 909, 849, 836, 812, 792, 780, 717, 663, 630, 568, 545, 534, 526, 494, 466, 427, 402, 331, 297, 272, 256, 154, 149, 97, 80, 75, 59, 48]}, "positions_Å": "O69 2.86 3.85 14.87; Al75 -1.16 2.50 15.67; O106 -0.23 2.44 17.20; H107 -0.65 2.84 17.97; H108 2.46 3.62 15.78; O112 2.09 3.32 17.21; C113 3.12 2.56 17.67; C114 3.04 1.17 17.78; C115 4.15 0.46 18.22; C116 5.33 1.11 18.55; C117 5.40 2.50 18.44; C118 4.30 3.22 17.99; H119 1.14 2.86 17.23; H120 2.13 0.66 17.52; H121 4.08 -0.62 18.28; H122 6.19 0.55 18.89; H123 6.31 3.03 18.71; H124 4.34 4.30 17.89"}, "reactions": [{"sort": "condensation of its O–H with the face's O–H group", "equation": "OH* + phenol → OPh* + H₂O", "reacting_bonds": {"where_the_path's_search_began": "in place of an OH bonded to one Al, with the molecule's hydrogen going straight to the OH", "bonds_to_form": ["H119–O106", "Al75–O112"], "bonds_to_break": ["O112–H119"], "bonds_free_to_break_or_stay": ["Al75–O106"]}, "outcome": "One saddle was found on the path.", "values": [{"quantity": "barrier, from the bound molecule to the highest saddle", "eV": {"r²SCAN+rVV10": 0.84, "HSE06-D3(BJ)": 0.97, "optB88-vdW": 0.86, "rev-vdW-DF2": 0.82, "ωB97M-V": 0.87}, "agreement": "The slab's 5 methods with dispersion span 0.15 eV, or 18% of r²SCAN+rVV10's value."}, {"quantity": "energy of the highest saddle, from the reactants apart", "eV": {"r²SCAN+rVV10": -0.48, "HSE06-D3(BJ)": -0.45, "optB88-vdW": -0.51, "rev-vdW-DF2": -0.36, "ωB97M-V": -0.43}, "agreement": "The slab's 5 methods with dispersion agree on the sign, and span 0.15 eV, or 31% of r²SCAN+rVV10's value."}, {"quantity": "reaction energy with all the products on the surface, from the reactants apart", "eV": {"r²SCAN+rVV10": -0.79, "HSE06-D3(BJ)": -0.76, "optB88-vdW": -0.8, "rev-vdW-DF2": -0.63, "ωB97M-V": -0.81}, "agreement": "The slab's 5 methods with dispersion agree on the sign, and span 0.18 eV, or 23% of r²SCAN+rVV10's value."}, {"quantity": "reaction energy with the by-product in the gas, from the reactants apart", "eV": {"r²SCAN+rVV10": -0.56, "HSE06-D3(BJ)": -0.72, "optB88-vdW": -0.64, "rev-vdW-DF2": -0.47, "ωB97M-V": -0.66}, "agreement": "The slab's 5 methods with dispersion agree on the sign, and span 0.25 eV, or 45% of r²SCAN+rVV10's value."}, {"quantity": "desorption energy of the by-product, which includes the surface's relaxation afterwards, with no barrier searched for", "eV": {"r²SCAN+rVV10": 0.24, "HSE06-D3(BJ)": 0.04, "optB88-vdW": 0.16, "rev-vdW-DF2": 0.16, "ωB97M-V": 0.16}, "agreement": "The slab's 5 methods with dispersion agree on the sign, and span 0.20 eV, or 83% of r²SCAN+rVV10's value."}], "states": [{"state": "the path's start", "is": "a minimum", "energy_eV": -1.01, "lengths_Å": {"H119–O106": 1.73, "Al75–O112": 3.12, "O112–H119": 0.99, "Al75–O106": 1.75}, "bonded_neighbours_Å": {"Al75": "O106 1.75, O90 1.77, O77 1.85, O100 1.88, O79 2.12", "O106": "H107 0.96, Al75 1.75", "O112": "H119 0.99, C113 1.36", "H119": "O112 0.99"}, "bader_charges_e": {"Al75": 2.59, "O106": -1.41, "O112": -1.23, "H119": 0.64, "sum over the atoms from the gas": -0.01}, "gap_eV": {"r²SCAN+rVV10": 3.76, "HSE06-D3(BJ)": 4.45}, "dipole_e_Å": -0.25}, {"state": "the saddle", "is": "a saddle", "energy_eV": -0.48, "lengths_Å": {"H119–O106": 1.18, "Al75–O112": 2.13, "O112–H119": 1.24, "Al75–O106": 1.85}, "angles_deg": {"O112–H119–O106": 139, "Al75–O106–H119": 82, "H119–O112–Al75": 69, "O106–Al75–O112": 69}, "imaginary_wavenumber_per_cm": 712, "bonded_neighbours_Å": {"Al75": "O90 1.76, O100 1.85, O106 1.85, O77 1.88, O112 2.13", "O106": "H107 0.96, H119 1.18, Al75 1.85", "O112": "H119 1.24, C113 1.34, Al75 2.13", "H119": "O106 1.18, O112 1.24"}, "bader_charges_e": {"Al75": 2.59, "O106": -1.35, "O112": -1.32, "H119": 0.63}, "gap_eV": {"r²SCAN+rVV10": 3.83, "HSE06-D3(BJ)": 4.52}, "dipole_e_Å": -0.05, "other_bonds_since_the_reactants": "Al75–O79 parted"}, {"state": "the path's end", "is": "a minimum", "energy_eV": -0.79, "lengths_Å": {"H119–O106": 0.97, "Al75–O112": 1.84, "O112–H119": 2.06, "Al75–O106": 1.98}, "bonded_neighbours_Å": {"Al75": "O90 1.77, O112 1.84, O100 1.89, O77 1.92, O106 1.98", "O106": "H119 0.97, H107 0.99, Al75 1.98", "O112": "C113 1.33, Al75 1.84", "H119": "O106 0.97"}, "bader_charges_e": {"Al75": 2.6, "O106": -1.31, "O112": -1.4, "H119": 0.63}, "gap_eV": {"r²SCAN+rVV10": 3.62, "HSE06-D3(BJ)": 4.3}, "dipole_e_Å": -0.03, "other_bonds_since_the_reactants": "Al75–O79 parted"}, {"state": "the surface after the step", "is": "a minimum", "lengths_Å": {"Al75–O112": 1.75}, "bonded_neighbours_Å": {"Al75": "O112 1.75, O90 1.79, O77 1.87, O100 1.92, O79 1.95", "O112": "C113 1.34, Al75 1.75"}, "bader_charges_e": {"Al75": 2.59, "O112": -1.43}, "gap_eV": {"r²SCAN+rVV10": 3.25, "HSE06-D3(BJ)": 3.9}, "band_edges_from_the_vacuum_eV": {"r²SCAN+rVV10": {"highest_filled": -5.61, "lowest_empty": -2.36}, "HSE06-D3(BJ)": {"highest_filled": -6.04, "lowest_empty": -2.14}}, "dipole_e_Å": -0.38, "other_bonds_since_the_reactants": "O69–H108 formed, and O79–H108 parted"}, {"state": "the leaving gas", "is": "a molecule of H₂O", "lengths_Å": {"H119–O106": 0.96}, "bonded_neighbours_Å": {"O106": "H119 0.96, H107 0.96", "H119": "O106 0.96"}, "bader_charges_e": {"O106": -1.13, "H119": 0.57}, "homo_lumo_gap_eV": {"r²SCAN+rVV10": 7.22, "HSE06-D3(BJ)": 7.97}}], "vibrations_at_its_top": {"method": "r²SCAN+rVV10, harmonic, with imaginary wavenumbers written as negative", "moving_atoms": "C6H7AlO2", "zero_point_energy_less_the_reactants_eV": -0.05, "wavenumbers_per_cm": [3776, 3183, 3171, 3166, 3148, 3143, 1869, 1632, 1608, 1523, 1479, 1368, 1342, 1314, 1299, 1187, 1175, 1095, 1044, 1014, 996, 979, 901, 874, 846, 820, 775, 720, 709, 645, 623, 568, 538, 526, 491, 435, 427, 375, 277, 261, 179, 153, 118, 112, 76, 66, 42, -709]}, "positions_Å": {"the saddle": "Al75 9.04 2.53 16.06; O77 9.43 1.04 14.97; O90 8.69 4.09 15.32; O100 7.68 1.36 16.53; O106 10.61 2.60 17.03; H107 11.36 3.09 16.68; O112 8.70 3.34 18.00; C113 8.20 4.56 18.26; C114 6.92 4.90 17.80; C115 6.39 6.17 18.04; C116 7.12 7.11 18.76; C117 8.39 6.76 19.23; C118 8.93 5.51 18.99; H119 9.91 3.18 17.79; H120 6.33 4.15 17.28; H121 5.40 6.42 17.68; H122 6.71 8.09 18.95; H123 8.96 7.48 19.80; H124 9.92 5.25 19.35", "the surface after the step": "Al75 9.20 2.49 15.74; O77 9.38 0.83 14.90; O79 10.56 2.88 14.39; O90 8.64 4.16 15.36; O100 7.61 1.59 16.31; O112 10.10 2.41 17.24; C113 11.39 2.68 17.43; C114 11.80 3.99 17.75; C115 13.14 4.26 17.97; C116 14.10 3.25 17.89; C117 13.70 1.96 17.58; C118 12.36 1.67 17.34; H120 11.05 4.76 17.81; H121 13.45 5.27 18.23; H122 15.14 3.48 18.08; H123 14.43 1.16 17.54; H124 12.04 0.66 17.12"}, "notes_on_the_results": {"doubts": ["By the surface after the step, O79–H108 parted too. The energies include that."]}}, {"sort": "scission of its O–H bond", "equation": "phenol → OPh* + H*, by O–H scission", "reacting_bonds": {"where_the_path's_search_began": "with the molecule's H brought to an O atom bonded to three Al, and its O to an Al atom bonded to five O, across the bond between those", "bonds_to_form": ["H119–O90", "O112–Al89"], "bonds_to_break": ["O112–H119"], "bonds_free_to_break_or_stay": ["O90–Al89"]}, "outcome": "One saddle was found on the path. Another proposed path has a saddle 0.11 eV lower in r²SCAN+rVV10, but was passed over, as its product was poorer or its other stages higher or not found.", "values": [{"quantity": "barrier, from the bound molecule to the highest saddle", "eV": {"r²SCAN+rVV10": 0.8, "HSE06-D3(BJ)": 0.91, "optB88-vdW": 0.81, "rev-vdW-DF2": 0.75, "ωB97M-V": 0.86}, "agreement": "The slab's 5 methods with dispersion span 0.16 eV, or 20% of r²SCAN+rVV10's value."}, {"quantity": "energy of the highest saddle, from the reactants apart", "eV": {"r²SCAN+rVV10": -0.53, "HSE06-D3(BJ)": -0.52, "optB88-vdW": -0.56, "rev-vdW-DF2": -0.43, "ωB97M-V": -0.44}, "agreement": "The slab's 5 methods with dispersion agree on the sign, and span 0.13 eV, or 25% of r²SCAN+rVV10's value."}, {"quantity": "reaction energy with all the products on the surface, from the reactants apart", "eV": {"r²SCAN+rVV10": -1.19, "HSE06-D3(BJ)": -1.18, "optB88-vdW": -1.27, "rev-vdW-DF2": -1.09, "ωB97M-V": -1.23}, "agreement": "The slab's 5 methods with dispersion agree on the sign, and span 0.18 eV, or 15% of r²SCAN+rVV10's value."}], "states": [{"state": "the saddle", "is": "a saddle", "energy_eV": -0.53, "lengths_Å": {"H119–O90": 1.19, "O112–Al89": 1.92, "O112–H119": 1.27, "O90–Al89": 2.04}, "angles_deg": {"O112–H119–O90": 146, "Al89–O90–H119": 68, "H119–O112–Al89": 72, "O90–Al89–O112": 73}, "imaginary_wavenumber_per_cm": 801, "bonded_neighbours_Å": {"Al89": "O71 1.84, O81 1.86, O78 1.88, O112 1.92, O90 2.04, O56 2.05, H119 1.94", "O90": "H119 1.19, Al75 1.83, Al54 1.95, Al89 2.04", "O112": "C113 1.36, Al89 1.92", "H119": "O90 1.19, Al89 1.94"}, "bader_charges_e": {"Al89": 2.6, "O90": -1.61, "O112": -1.33, "H119": 0.62, "sum over the atoms from the gas": -0.12}, "gap_eV": {"r²SCAN+rVV10": 3.66, "HSE06-D3(BJ)": 4.35}, "dipole_e_Å": -0.33}, {"state": "the path's end", "is": "a minimum", "energy_eV": -1.19, "lengths_Å": {"H119–O90": 0.98, "O112–Al89": 1.76, "O112–H119": 2.95, "O90–Al89": 2.04}, "bonded_neighbours_Å": {"Al89": "O112 1.76, O71 1.85, O81 1.85, O78 1.91, O90 2.04", "O90": "H119 0.98, Al75 1.93, Al54 2.03, Al89 2.04", "O112": "C113 1.34, Al89 1.76", "H119": "O90 0.98"}, "bader_charges_e": {"Al89": 2.6, "O90": -1.51, "O112": -1.41, "H119": 0.62, "sum over the atoms from the gas": -0.23}, "gap_eV": {"r²SCAN+rVV10": 3.29, "HSE06-D3(BJ)": 3.96}, "dipole_e_Å": -0.38, "other_bonds_since_the_reactants": "O56–Al89 parted"}]}], "rates": {"about": "Rates are by transition-state theory, from each named method's energies on r²SCAN+rVV10's structures, with a value for each temperature. The spread is the range of the methods' logarithms. rev-vdW-DF2 and optB88-vdW are close kin, so their agreement shows little. Gases are ideal, with their translation, rigid rotation, symmetry number and spin. Calculated vibrations are r²SCAN+rVV10's harmonic ones, of the whole molecule and of the surface's light atoms that it engages. A small imaginary one counts as real, and any under 50 cm⁻¹ is raised to that. Estimated vibrations come from a rule of ours, which turns a gas's rigid motions into soft vibrations and is fitted to calculated ones, so their prefactors are only typical ones. On 919 calculated states, most of them outside that fit, it misses the free energy's thermal part by 12% on average (about 13-fold in a rate at 280 °C), and by far more with bulky ligands, so it's shifted to match a like calculated state where there is one. Every site is taken to cover 0.2 nm², to match the calculated one, to ignore its neighbours and to trap each molecule that strikes it while it's empty. Desorption follows from that by detailed balance. “At once” marks a constant over kT/h, about 10¹³ s⁻¹, where this theory fails and no spread is given. A reaction's rate is how fast an unreacted site is converted for good, if that were its only reaction. A product can fall back until its by-product leaves, or until a further step uses it up, which is assumed to take a second. Only the time that a site spends unreacted is counted, so a rate can exceed that step's. The rate includes the wait for a molecule, so it can't exceed the collisions, and methods that all reach that limit may still differ on the barrier. Tunnelling, other conformers and a weakly bound molecule's free gliding are left out, so the spread isn't the whole error. These are single steps on an ideal face, and not rates of growth.", "celsius": [150, 250, 350, 450], "gas_pressure_Pa": 10, "log10_collisions_with_a_site_per_second": [4.4, 4.4, 4.3, 4.3], "the_whole_molecule": {"vibrations": "calculated", "entropy_of_adsorption_J_per_mol_K_at_250_C_and_1_bar": -191, "desorption": {"log10_prefactor_per_second_at_250_C": 18.1, "arrhenius_activation_energy_eV_at_250_C": {"r²SCAN+rVV10": 1.24, "rev-vdW-DF2": 1.1, "optB88-vdW": 1.29, "HSE06-D3(BJ)": 1.35, "ωB97M-V": 1.21}, "log10_rate_constant_per_second": {"r²SCAN+rVV10": [3.3, 6.1, 8.1, 9.4], "rev-vdW-DF2": [5.0, 7.6, 9.2, 10.4], "optB88-vdW": [2.8, 5.7, 7.7, 9.1], "HSE06-D3(BJ)": [2.1, 5.2, 7.2, 8.7], "ωB97M-V": [3.6, 6.4, 8.3, 9.6], "spread": [2.9, 2.4, 2.0, 1.7]}}, "log10_share_of_sites_taken_if_it_did_not_react": {"r²SCAN+rVV10": [0.0, -1.8, -3.7, -5.1], "rev-vdW-DF2": [-0.7, -3.2, -4.9, -6.1], "optB88-vdW": [0.0, -1.4, -3.4, -4.8], "HSE06-D3(BJ)": [0.0, -0.9, -2.9, -4.4], "ωB97M-V": [-0.1, -2.1, -4.0, -5.3], "spread": [0.7, 2.3, 2.0, 1.7]}}, "reactions": [{"equation": "OH* + phenol → OPh* + H₂O", "vibrations": "calculated", "over_its_transition_state_from_the_bound_molecule": {"log10_prefactor_per_second_at_250_C": 12.6, "arrhenius_activation_energy_eV_at_250_C": {"r²SCAN+rVV10": 0.76, "rev-vdW-DF2": 0.74, "optB88-vdW": 0.79, "HSE06-D3(BJ)": 0.9, "ωB97M-V": 0.79}, "log10_rate_constant_per_second": {"r²SCAN+rVV10": [3.5, 5.2, 6.4, 7.3], "rev-vdW-DF2": [3.7, 5.4, 6.6, 7.4], "optB88-vdW": [3.2, 5.0, 6.2, 7.1], "HSE06-D3(BJ)": [1.9, 4.0, 5.4, 6.4], "ωB97M-V": [3.2, 5.0, 6.2, 7.1], "spread": [1.8, 1.4, 1.2]}}, "log10_reverse_rate_constant_per_second": {"r²SCAN+rVV10": [10.6, 11.1, 11.4, 11.6], "rev-vdW-DF2": [11.1, 11.5, 11.7, 11.9], "optB88-vdW": [10.8, 11.2, 11.5, 11.7], "HSE06-D3(BJ)": [10.7, 11.1, 11.5, 11.7], "ωB97M-V": [9.7, 10.4, 10.8, 11.1], "spread": [1.4, 1.1, 0.9, 0.8]}, "desorption_of_its_by_product": "at once", "log10_chance_that_a_colliding_molecule_reacts_before_it_leaves": {"rev-vdW-DF2": [-1.3, -3.0], "optB88-vdW": [-0.1, -0.8, -1.5, -2.0], "HSE06-D3(BJ)": [-0.4, -1.2, -1.9, -2.4], "ωB97M-V": [-0.6, -1.4, -2.5]}, "log10_rate_per_site_per_second_if_it_were_the_only_reaction": {"rev-vdW-DF2": [3.0, 2.3, 1.7, 1.3], "optB88-vdW": [3.2, 3.6, 2.9, 2.3], "HSE06-D3(BJ)": [1.9, 3.1, 2.4, 1.9], "ωB97M-V": [3.1, 2.9, 2.3, 1.8]}}, {"equation": "phenol → OPh* + H*, by O–H scission", "note": "By r²SCAN+rVV10 at 150 °C its product mostly falls back, so its rate rests on the assumed further step, and would be higher if that is quicker.", "vibrations": "calculated and estimated", "over_its_transition_state_from_the_bound_molecule": {"log10_prefactor_per_second_at_250_C": 12.6, "log10_rate_constant_per_second": {"r²SCAN+rVV10": [4.0, 5.6, 6.8, 7.6], "rev-vdW-DF2": [4.6, 6.1, 7.2, 7.9], "optB88-vdW": [3.9, 5.6, 6.7, 7.5], "HSE06-D3(BJ)": [4.6, 5.9, 6.8], "ωB97M-V": [3.3, 5.1, 6.3, 7.2]}}, "log10_rate_per_site_per_second_if_it_were_the_only_reaction": {"r²SCAN+rVV10": [-1.4, -3.0, -4.8, -6.1], "rev-vdW-DF2": [-1.5, -3.9, -5.6, -6.8], "optB88-vdW": [-0.9, -4.1, -5.5], "HSE06-D3(BJ)": [-3.1, -4.9, -6.2], "ωB97M-V": [-0.6, -2.6, -4.5, -5.8]}}]}, "notes_on_the_results": {"doubts": ["One of the face's protons moved to, or well towards, another atom under the bound molecule. The binding includes that, and no barrier to it was searched for."]}, "run_times": ["placing of the adsorbate's starts, by geometry alone: 4 s on 4 vCPUs (AMD EPYC).", "relaxations with a learned potential, and not DFT, 2 runs (124 atoms): 1 to 47 s each on one shared H100.", "anneals by molecular dynamics, and relaxations with a learned potential, and not DFT, 3 runs (121 to 124 atoms): 14 to 93 s each on one shared H100.", "search for poses with the learned potential PET-MAD-S 1.6.0 and D3 (124 atoms): 1,270 s on 16 vCPUs (Intel Xeon).", "r²SCAN+rVV10 relaxation, with the learned potential PET-MAD choosing the steps, 11 runs (111 to 124 atoms): 35 to 797 s each on 16 vCPUs (AMD EPYC, Intel Xeon).", "r²SCAN+rVV10 single point, with a search for lower electronic states, 12 runs (111 to 124 atoms): 40 to 206 s each on 16 vCPUs (AMD EPYC, Intel Xeon).", "r²SCAN+rVV10 relaxation of a molecule in the DFT code, with the learned potential PET-MAD choosing the steps, 2 runs (3 to 13 atoms): 22 to 23 s each on 8 vCPUs (AMD EPYC, Intel Xeon).", "r²SCAN+rVV10 single point of a molecule in the DFT code, with a search for lower electronic states, 2 runs (3 to 13 atoms): 24 to 31 s each on 8 vCPUs (AMD EPYC, Intel Xeon).", "search for the step's paths with the learned potential PET-MAD and D3(BJ), 2 runs (124 atoms): 5,654 to 7,689 s each on 16 vCPUs (AMD EPYC).", "first guesses at the step's saddles with the learned potential PET-MAD and D3(BJ), 2 runs (124 atoms): 458 to 528 s each on 16 vCPUs (AMD EPYC).", "searches for saddles and their ends with a learned potential, and not DFT, 6 runs (124 atoms): 24 to 335 s each on one shared H100.", "turning groups about their bonds, with no energies, 2 runs: 2 to 4 s each on 4 vCPUs (AMD EPYC).", "checks of the proposed structures with the learned potential PET-MAD and D3(BJ), 2 runs (124 atoms): 337 to 442 s each on 8 vCPUs (AMD EPYC, Intel Xeon).", "r²SCAN+rVV10 search for saddles and their ends in the DFT code, with the learned potential PET-MAD choosing the steps, 2 runs (124 atoms): 606 to 629 s each on 32 vCPUs (AMD EPYC).", "rev-vdW-DF2 single point of a molecule in the DFT code, with a search for lower electronic states, 2 runs (3 to 13 atoms): 14 to 19 s each on 8 vCPUs (AMD EPYC, Intel Xeon).", "optB88-vdW single point of a molecule in the DFT code, with a search for lower electronic states, 2 runs (3 to 13 atoms): 15 to 19 s each on 8 vCPUs (AMD EPYC, Intel Xeon).", "HSE06-D3(BJ) single point of a molecule in the DFT code, with a search for lower electronic states, 2 runs (3 to 13 atoms): 15 to 35 s each on 8 vCPUs (AMD EPYC, Intel Xeon).", "ωB97M-V single point of a molecule in the DFT code, with a search for lower electronic states, 2 runs (3 to 13 atoms): 60 to 80 s each on 8 vCPUs (AMD EPYC, Intel Xeon).", "rev-vdW-DF2 single point, with a search for lower electronic states, 2 runs (111 to 124 atoms): 29 to 47 s each on 16 vCPUs (AMD EPYC, Intel Xeon).", "optB88-vdW single point, with a search for lower electronic states, 2 runs (111 to 124 atoms): 49 to 95 s each on 16 vCPUs (Intel Xeon).", "HSE06-D3(BJ) single point, with a search for lower electronic states (111 atoms): 15 s on one H200.", "ωB97M-V single point, with a search for lower electronic states (111 atoms): 27 s on one H200.", "rev-vdW-DF2 single points on 3 structures in the DFT code, with a search for lower electronic states (124 atoms): 130 s on 16 vCPUs (AMD EPYC).", "optB88-vdW single points on 3 structures in the DFT code, with a search for lower electronic states (124 atoms): 242 s on 16 vCPUs (Intel Xeon).", "HSE06-D3(BJ) single points on 3 structures in the DFT code, with a search for lower electronic states (124 atoms): 1,318 s on 16 vCPUs (Intel Xeon).", "ωB97M-V single points on 3 structures in the DFT code, with a search for lower electronic states (124 atoms): 1,137 s on 16 vCPUs (AMD EPYC).", "rev-vdW-DF2 single points on 4 structures in the DFT code, with a search for lower electronic states (124 atoms): 129 s on 16 vCPUs (AMD EPYC).", "optB88-vdW single points on 4 structures in the DFT code, with a search for lower electronic states (124 atoms): 184 s on 16 vCPUs (AMD EPYC).", "HSE06-D3(BJ) single points on 4 structures in the DFT code, with a search for lower electronic states (124 atoms): 1,360 s on 16 vCPUs (Intel Xeon).", "ωB97M-V single points on 4 structures in the DFT code, with a search for lower electronic states (124 atoms): 1,680 s on 16 vCPUs (AMD EPYC).", "r²SCAN+rVV10 force constants by finite differences in the DFT code, 11 runs (111 to 124 atoms): 126 to 1,378 s each on 16 vCPUs (AMD EPYC, Intel Xeon).", "r²SCAN+rVV10 force constants by finite differences in the DFT code, 2 runs (3 to 13 atoms): 88 to 401 s each on 8 vCPUs (AMD EPYC, Intel Xeon).", "HSE06-D3(BJ) single point, with a search for lower electronic states (124 atoms): 162 s on 16 vCPUs (AMD EPYC).", "ωB97M-V single point, with a search for lower electronic states (124 atoms): 1,159 s on 16 vCPUs (Intel Xeon)."]}